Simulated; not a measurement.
{"formula": "TlCr2V3S8", "space_group": "Cm", "property": "refractive index and optical absorption", "method": {"name": "r²SCAN by independent particles, moved to HSE06's gap, without excitons, local fields, phonons or spin–orbit coupling", "program": "dft", "known_error": "We have no test on magnets, and in our tests on 54 other crystals with direct gaps over 1.2 eV, it missed the refractive index measured below the gap by 3% on average."}, "notes": ["HSE06 can open a false gap in a magnetic chalcogenide, pnictide or intermetallic compound of V, Cr, Fe, Co or Ni that is really a metal, or make a real gap far too wide: in one of our tests three times the measured one.", "The onsets share the error of HSE06's gap. In our tests on 44 magnetic insulators of 3d metals, HSE06 missed the measured gap, mostly an edge of absorption, by 0.7 eV on average, and was usually too wide.", "Coordinates of k are in the reciprocal axes of the conventional cell.", "The remaining notes are on the crystal's structure and ground state.", "r²SCAN can choose the wrong magnetic order, or give one to a crystal that really has none."], "caution": "Some of these results are doubtful; see the notes after them.", "structure": {"cell": {"a": 17.646, "b": 3.478, "c": 8.695, "beta": 104.15}, "sites": [["Tl", "2a", 0, 0, 0], ["Cr", "2a", 0.1981, 0, 0.828], ["Cr", "2a", 0.7883, 0, 0.1621], ["V", "2a", 0.1493, 0, 0.4705], ["V", "2a", 0.4874, 0, 0.5015], ["V", "2a", 0.844, 0, 0.5161], ["S", "2a", 0.0676, 0, 0.6539], ["S", "2a", 0.2575, 0, 0.3406], ["S", "2a", 0.3228, 0, 0.0074], ["S", "2a", 0.4081, 0, 0.682], ["S", "2a", 0.5775, 0, 0.3196], ["S", "2a", 0.664, 0, 0.9832], ["S", "2a", 0.7333, 0, 0.6514], ["S", "2a", 0.9203, 0, 0.3332]], "relaxed_in": "r²SCAN", "starting_structure": "a calculated one from the Materials Project"}, "values": {"refractive_index_at_long_wavelengths": 3.15, "electronic_permittivity": 9.91, "refractive_index_at_589_nm": 3.59, "refractive_index_at_589_nm_by_polarisation": {"along b": 2.97, "perpendicular to the ab plane": 3.54, "along a": 4.23}, "birefringence_at_long_wavelengths": 0.253, "birefringence_at_589_nm": 1.26, "abbe_number": null, "onset_of_direct_absorption_at_1_per_μm_eV": 1.8, "onset_above_band_gap_eV": 0.2, "onset_of_direct_absorption_at_10_per_μm_eV": 1.89, "direct_absorption_at_589_nm_per_μm": 16, "efficiency_of_an_ideal_solar_cell_0.5_μm_thick_by_direct_absorption_percent": 23.4}, "ground_state": {"method": "r²SCAN", "program": "dft", "energy_above_hull_meV_per_atom": 5, "magnetic_order": "ferrimagnetic"}, "notes_on_the_results": {"notes": ["Every transition is moved up by 1.25 eV, which makes the least direct gap 1.80 eV, as in HSE06. The band gap in HSE06 is 1.60 eV, and without phonons nothing is absorbed between the two.", "The transition across r²SCAN's least direct gap, at a point near k = (0.96, 0.24, 0.01), is weak: its Kane energy 2|p|²/m is 0.17 eV, as a mean over polarisations. No transition at that point up to 3.0 eV higher has a mean Kane energy of 1 eV. But absorption is strong just above that gap, so the transition across the least direct gap doesn't describe the edge.", "Some polarisation reaches 1 per μm at 1.80 eV, and at 1.88 eV all of them do, a spread of 0.08 eV. The first polarisation lies along b and the last at 16° from c, 90° apart.", "Up to 9 eV, the mean ε₂, smoothed, has peaks of 8.9 at 2.8 eV and 10 at 5.2 eV.", "Light of 589 nm lies above the direct gap, so the index there is the real part of a complex one, which we haven't tested and which can change fast with the wavelength. The mean index doesn't rise from 656 nm to 486, where it is 4.18 and 3.92, so it has no Abbe number.", "Sunlight (AM1.5G) offers 25.4 mA/cm² above the band gap of 1.60 eV, of which a film 500 nm thick on a mirror, with no reflection at its front, absorbs 19.6 by direct transitions. With only the radiative loss of a perfect absorber with that gap, a film's efficiency would be 23.4%. That is as uncertain as the absorption near the edge.", "The shift exceeds the gap that it corrects, so the strength of the absorption near the edge is uncertain. Where that absorption is strong, the index is uncertain too, even at long wavelengths. In a magnet one shift for all transitions is crude, and those within an ion's own shell, which colour many such crystals, are missing. If p, d or f levels of Tl form a band edge, spin–orbit coupling mixes them, which can brighten a weak or forbidden transition, though not one that parity forbids, and can shrink the spread between polarisations.", "The remaining notes are on the crystal's structure and ground state.", "The crystal's relaxation began in space group C2/m with 14 atoms in the primitive cell, and didn't keep that symmetry.", "Against the structure on which the magnetic orders were first compared, the lowest one's relaxation shifts atoms by up to 0.14 Å.", "Without a U, the gap in r²SCAN of a compound with moments on an open d shell can be several times too narrow."]}, "run_times": {"this_property": ["HSE06 single point with band energies (14 atoms, 36 k-points, bands at 10 k-points, spin-polarised): 1.9 min on 16 vCPUs (AMD EPYC).", "PBEsol+U single point, 5 runs (14 atoms, 15 k-points, spin-polarised): 31 to 72 s each on 4 vCPUs (AMD EPYC), summing to 4.4 min.", "PBEsol+U search for the lowest filling of the orbitals (14 atoms, 15 k-points, spin-polarised, light settings): 2.3 min on 4 vCPUs (AMD EPYC).", "PBEsol+U single point, 3 runs (14 atoms, 15 k-points, spin-polarised): 12 to 21 s each on 4 vCPUs (AMD EPYC), summing to 53 s.", "HSE06 single point with band energies (14 atoms, 36 k-points, bands at 10 k-points, spin-polarised): 9.1 min on 16 vCPUs (AMD EPYC).", "r²SCAN single point with independent-particle optics, 2 runs (14 atoms, 480 k-points, spin-polarised): 3.0 min (1 k-point for the optics, 45 empty bands) and 15 min (77 empty bands) on 16 vCPUs (AMD EPYC).", "Together these used 8.3 vCPU-hours."]}}